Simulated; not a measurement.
{"formula": "KHgScCl6", "space_group": "P-31c", "property": "band gap", "method": {"name": "HSE06, without phonons or spin–orbit coupling, but for the values that name the coupling", "program": "dft"}, "notes": ["The change that spin–orbit coupling makes to the gap is from HSE06 made self-consistent with it."], "values": {"band_gap_eV": 4.12, "gap_type": "direct", "valence_top_at": "Γ", "conduction_bottom_at": "Γ", "least_direct_gap_eV": 4.12, "band_gap_with_spin_orbit_eV": 4.08, "least_direct_gap_with_spin_orbit_eV": 4.08}, "structure": {"cell": {"a": 6.732, "c": 13.061}, "sites": [["K", "2b", 0, 0, 0], ["Hg", "2c", "1/3", "2/3", 0.25], ["Sc", "2d", "2/3", "1/3", 0.25], ["Cl", "12i", 0.02, 0.3815, 0.6376]], "relaxed_in": "r²SCAN+rVV10", "starting_structure": "a calculated one from the Alexandria database"}, "ground_state": {"method": "r²SCAN+rVV10", "program": "dft", "energy_above_hull_meV_per_atom": 26, "band_gap_eV": 3.19, "band_gap_with_spin_orbit_eV": 3.14, "magnetic_order": "none"}, "notes_on_the_results": {"on_the_method": {"known_error": "In our tests on ten ionic halides to which it gave 4 to 6 eV, HSE06 was 1.1 to 2.6 eV narrower than the measured band gap."}}, "run_times": {"this_property": ["HSE06 single point with band energies (18 atoms, 12 k-points, bands at 4 k-points): 30 s on 16 vCPUs (Intel Xeon).", "HSE06 single point (18 atoms, 12 k-points): 20 s on 16 vCPUs (Intel Xeon).", "HSE06+SOC single point (18 atoms, 12 k-points): 1.8 min on 16 vCPUs (Intel Xeon).", "Together these used 43 vCPU-minutes."]}}